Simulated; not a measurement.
{"formula": "Sr2Ru3O10", "space_group": "P-1", "property": "lattice thermal conductivity", "of": {"temperature_K": 300}, "method": {"name": "harmonic phonons by finite displacements in r²SCAN", "program": "Our DFT code for the forces and phonopy 4.13 for the interpolation, with our own scripts for the force constants and sums", "known_error": "In our tests of r²SCAN, 11 of 136 crystals with a measured structure had an imaginary mode, and in 7 crystals whose lowest mode was at 20i to 73i cm⁻¹, VASP's lay within 9 cm⁻¹ of it."}, "notes": ["Wavevectors q are in the reciprocal axes of the conventional cell.", "The remaining notes are on the crystal's structure and ground state.", "r²SCAN can choose the wrong magnetic order, or give one to a crystal that really has none."], "caution": "Some of these results are doubtful; see the notes after them.", "values": {"conductivity_W_per_m_K": null}, "structure": {"cell": {"a": 5.873, "b": 6.189, "c": 6.404, "alpha": 75.55, "beta": 89.76, "gamma": 62.93}, "sites": [["Sr", "2i", 0.3212, 0.3408, 0.8521], ["Ru", "1a", 0, 0, 0], ["Ru", "2i", 0.2526, 0.9963, 0.5001], ["O", "2i", 0.111, 0.7606, 0.5565], ["O", "2i", 0.1432, 0.6638, 0.0792], ["O", "2i", 0.2589, 0.9995, 0.1971], ["O", "2i", 0.2712, 0.9742, 0.8085], ["O", "2i", 0.3811, 0.2419, 0.4622]], "relaxed_in": "r²SCAN", "starting_structure": "a calculated one from the Materials Project"}, "ground_state": {"method": "r²SCAN", "program": "our DFT code", "energy_above_hull_meV_per_atom": 80, "magnetic_order": "antiferromagnetic"}, "notes_on_the_results": {"notes": ["No conductivity was calculated, since the Boltzmann equation needs every phonon to be real.", "There are imaginary modes at 8 of the 8 wavevectors that were calculated. The lowest calculated mode is 169i cm⁻¹ at q = (0, 0, 1/2). It has 72% of its kinetic energy on O and 26% on Ru, and moves the atoms mostly along a. O moves furthest. So the crystal would distort at 0 K, unless zero-point motion prevents it. Heat can make such a structure stable, which harmonic phonons can't show.", "The remaining notes are on the crystal's structure and ground state.", "The crystal's relaxation began in space group C2/m with 15 atoms in the primitive cell, and didn't keep that symmetry.", "Without a U, the gap in r²SCAN of a compound with moments on an open d shell can be several times too narrow.", "The ground state leaves out spin–orbit coupling, which is strong on Ru, and can change or remove the moments, and with them the order and any gap."]}, "run_times": {"this_property": ["Our DFT code, r²SCAN single point, 217 runs (spin-polarised): from 2.4 min (30 atoms, 192 k-points) to 29 min (60 atoms, 96 k-points) on 16 vCPUs, summing to 25 h.", "Our DFT code, PBEsol+U single point, 4 runs (30 atoms, spin-polarised): from 20 s (24 k-points) to 41 s (144 k-points) on 16 vCPUs, summing to 1.8 min.", "Our DFT code, PBEsol+U search for the lowest filling of the orbitals (30 atoms, 8 k-points, spin-polarised, light settings): 9.3 min on 4 vCPUs (Intel Xeon).", "Our DFT code, PBEsol+U relaxation (30 atoms, 60 k-points, spin-polarised, 8 steps): 42 s on 16 vCPUs (AMD EPYC).", "Our DFT code, PBEsol+U single point with band energies, 2 runs (30 atoms, 100 k-points, spin-polarised): 43 s (bands at 91 k-points) and 59 s (bands at 198 k-points) on 16 vCPUs (AMD EPYC).", "Our DFT code, PBEsol+U DFPT permittivity and Born charges with their ground state (30 atoms, 100 k-points, 240-point k-mesh for the field's response in a reduced basis, spin-polarised): 12 min on 32 vCPUs (AMD EPYC).", "phonopy, phonon spectrum and thermal properties from given force constants (15 atoms): 8 s on 4 vCPUs (AMD EPYC).", "phonopy, phonon density of states from given force constants (15 atoms): 4 s on 4 vCPUs (AMD EPYC).", "Together these used 413 vCPU-hours."]}}